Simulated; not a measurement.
{"step": "TiI* + H* → Ti* + HI*", "face": "γ-TiAl(110)", "about": "Part of a network of reactions for the thermal atomic layer deposition of TiAl on itself. The slab was cut from the crystal at rev-vdW-DF2's lattice (a = 2.808, c = 4.064 Å), and is 8.4 Å thick, with its lowest 57% of atoms held and Al outermost. Its indices are those of the usual four-atom cell, whose a is √2 times that one. In rev-vdW-DF2 it had the lowest surface energy, by only 1 to 3%, of 8 endings of 5 low-index faces that aren't polar, each in its smallest cell, at chemical potentials midway between those of the film's equilibria with its two neighbouring solids. In rev-vdW-DF2's tests of this slab with Cl, CO and an adatom, a finer k-mesh than the energies' moved an energy of adsorption by up to 0.02 eV (1.3%), a wider cell (where the site was the same) by 0.02 eV (1.4%), and more held layers by 0.09 eV (6.0%), where the percentages are of those energies' mean size. The film is taken to be this form of the crystal, though it may grow in another, or be amorphous. The clean slab has no moment in rev-vdW-DF2, but r²SCAN+rVV10 has a magnetic state that is 5 meV an atom lower, which isn't used.", "method": "Plane-wave PAW DFT in our DFT code. rev-vdW-DF2 made the structures and vibrations, from starts that learned potentials proposed, and r²SCAN+rVV10, optB88-vdW and RPBE are single points on those structures. optB88-vdW is close kin to rev-vdW-DF2, so their agreement shows little, and RPBE has no dispersion, so it binds large fragments too weakly. A star marks what is adsorbed. Each fragment is alone in its cell on a clean face, where a film that grows is crowded and rough. Energies are electronic, with no zero-point energy unless they say so. The slab is Al48Ti36, with its lowest 48 atoms held, in a cell of 1.37 nm² by 25 Å, with a dipole correction. Its k-mesh is 2×2 shifted for structures and 3×3 for energies, which are extrapolated from a Gaussian smearing of 0.2 eV. Each energy had a search for lower electronic states. rev-vdW-DF2's also tested for a magnet, and the other methods have spin only where it found one. Wavenumbers are with the slab held still, so by the reduced mass the stretch of a bond to one of its atoms is too low, by up to about half where that atom is much the lighter. Reactants and products are each at their lowest found, and apart, from runs that aren't among those timed here. Atoms count as bonded within 1.22 times the sum of their covalent radii plus 0.1 Å, and hollows of different stacking aren't told apart.", "search": "The learned potential PET-MAD began 36 scans and 80 guesses with the bonds half made, and refined the lowest. DFT tried 1 of the lowest paths, and a lower one may exist. Moves between sites and conformers are taken to be faster than the step. One calculator jumped between all these structures, which is the likely cause of any warning on its trajectory's energy.", "known_errors": ["Against 15 barriers of small molecules on Ru, Rh, Ir and NiAl, derived from measurements (three are those of functionals that match molecular beams, one of them RPBE), the mean absolute error was 0.41 eV (46% of the mean size) in rev-vdW-DF2, 0.50 (55%) in r²SCAN+rVV10, 0.35 (39%) in optB88-vdW and 0.16 (18%) in RPBE. On average rev-vdW-DF2 put the 7 from the gas 0.56 eV (77%) too low, the 5 splittings on the surface 0.29 eV (31%) too low and the 3 recombinations 0.28 eV (22%) too high. In rev-vdW-DF2, 29 differences between them of over 0.2 eV (0.87 on average) were 58% off, and 86% had the right sign. So rev-vdW-DF2 missed our pass mark (0.2 eV and 25%, with differences under 50% off and 85% right in sign). RPBE met it. Trends between faces are barely tested. No measured case had a halogen, a precursor or a large ligand, or was on Mo or a silicide.", "In all 26 whole reactions that were checked against tabulated enthalpies (of metal halides, carbonyls and RuO₄), all four methods put the way from the gaseous precursor to the film too far uphill, by a mean 1.6 to 1.9 eV a molecule (47% to 57% of the mean size). Their spread doesn't show this error, and how it's shared among the steps is unknown.", "A random 162 steps were searched again on PET-MAD alone, about three times as hard and from another seed. In rev-vdW-DF2 its top was over 0.1 eV lower (about 14% of a typical barrier) in 24, and that much higher in 11. Only 10 of the lower ones were converged saddles that lead to the products, and those were at most 0.5 eV lower.", "As a test of the program alone, VASP made r²SCAN+rVV10 single points on the same structures for 1099 steps of smaller fragments without spin. Its barriers differed from our DFT code's by a mean 0.004 eV (0.6% of their mean size), and by at most 0.03."], "outcome": "In DFT a rough band between a minimum of the reactants and one of the products showed no saddle above both, so the top is the highest minimum on it.", "top_above_the_reactants_eV": {"rev-vdW-DF2": 2.53, "r²SCAN+rVV10": 2.75, "optB88-vdW": 2.55, "RPBE": 2.42, "range": "0.33 eV, 13% of their mean size (0.22 eV without RPBE)"}, "reaction_energy_eV": {"rev-vdW-DF2": 2.57, "r²SCAN+rVV10": 2.81, "optB88-vdW": 2.59, "RPBE": 2.45, "range": "0.36 eV, 14% of their mean size (0.24 eV without RPBE)", "signs": "agree"}, "rates": {"about": "By transition-state theory, at kT/h over the highest in free energy of the top and the two sides, with no tunnelling, diffusion or count of equivalent paths. Where two fragments meet, a constant is per site, and is to be multiplied by both coverages. The adsorbate's atoms vibrate harmonically on a rigid slab, with imaginary modes and those under 50 cm⁻¹ raised to that, which understates the entropy of what is loosely bound.", "°C": [200, 300, 400], "forward": {"rev-vdW-DF2_zero_point_change_to_the_top_eV": -0.06, "rev-vdW-DF2_prefactor_over_the_top_at_300_°C_per_s": "7.5e+13", "log10_rate_constant_per_s": {"rev-vdW-DF2": [-13.3, -8.4, -4.9], "r²SCAN+rVV10": [-15.8, -10.5, -6.7], "optB88-vdW": [-13.4, -8.5, -5.1], "RPBE": [-12.0, -7.3, -4.1], "range": [3.8, 3.2, 2.6], "range_without_RPBE": [2.5, 2.1, 1.8]}}, "backward": "In every method its free energy only falls, so it's at the theory's ceiling of kT/h, about 1e13 per s."}, "in_rev-vdW-DF2": {"apart": {"TiI*": "Ti to 4 Al and 1 Ti; I to 1 Al", "H*": "H to 1 Al and 2 Ti", "Ti*": "Ti to 4 Al and 1 Ti", "HI*": "no bond to the slab"}, "along_the_path": {"before": {"eV_against_the_top_on_the_structures_mesh": -2.5, "parting_Ti1–I2_Å": 2.72, "forming_I2–H3_Å": 4.0, "bonded": "Ti to 4 Al and 1 Ti; I to 1 Al; H to 1 Al and 2 Ti"}, "top": {"eV_against_the_top_on_the_structures_mesh": 0.0, "parting_Ti1–I2_Å": 4.78, "forming_I2–H3_Å": 1.71, "bonded": "Ti to 4 Al and 1 Ti"}, "after": {"eV_against_the_top_on_the_structures_mesh": 0.0, "parting_Ti1–I2_Å": 4.78, "forming_I2–H3_Å": 1.71, "bonded": "Ti to 4 Al and 1 Ti"}}, "at_the_top": {"bonds_to_the_slab_Å": {"Ti1–Ti(s)": [2.45], "Ti1–Al(s)": [2.74, 2.74, 2.75, 2.75]}, "own_bonds_Å": {"I2–H3": 1.71}, "bader_charge_e": 0.33, "bader_charges_e": {"Ti1": 0.52, "I2": -0.12, "H3": -0.08}, "work_function_eV": {"clean": 4.29, "with_it": 4.25}, "d_band_centre_of_the_bonded_atoms_when_clean_eV": 1.13, "moment_of_the_cell_μB": 0.57, "largest_move_of_a_slab_atom_Å": 0.11, "wavenumbers_cm-1": "8 10 26 127 186 189 225 296 1472", "structure_Å": "Ti1 0.00 0.00 1.04; I2 4.03 1.16 3.33; H3 4.21 1.24 1.64; Ti(s) 0.00 0.00 -1.41; Al(s) 2.14 -1.39 0.03; Al(s) -2.13 -1.39 0.03; Al(s) 2.11 1.40 0.00; Al(s) -2.13 1.40 0.03"}}, "notes": ["In rev-vdW-DF2, r²SCAN+rVV10, optB88-vdW, RPBE the top lies below the reactants or the products, so the barrier is only the rise to the higher of those."], "doubts": ["Some of these results are doubtful; see the notes after them."], "notes_on_the_results": {"doubts": ["TiI* has a moment, but r²SCAN+rVV10 would make the whole slab a magnet. So that method ran without spin, and its energy includes rev-vdW-DF2's change with spin, of -0.04 eV.", "Ti* has a moment, but r²SCAN+rVV10 would make the whole slab a magnet. So that method ran without spin, and its energy includes rev-vdW-DF2's change with spin, of -0.03 eV.", "The top has a moment, but r²SCAN+rVV10 would make the whole slab a magnet. So that method ran without spin, and its energy includes rev-vdW-DF2's change with spin, of -0.04 eV."]}, "run_times": ["a search for a fragment's poses with the learned potential PET-MAD (86 atoms): 136 s on 16 vCPUs (AMD EPYC).", "a search for a step's saddles with the learned potential PET-MAD (87 atoms): 935 s on 16 vCPUs (AMD EPYC).", "rev-vdW-DF2 search for a saddle and its ends in our DFT code, with the learned potential PET-MAD choosing the steps (87 atoms): 1,692 s on 16 vCPUs (AMD EPYC).", "rev-vdW-DF2 relaxation of a slab in our DFT code (84 atoms): 24 s on 16 vCPUs (AMD EPYC).", "rev-vdW-DF2 single point on a slab in our DFT code, with a search for lower electronic states, 4 runs (84 to 87 atoms): 22 to 260 s each on 16 vCPUs (AMD EPYC, Intel Xeon).", "r²SCAN+rVV10 single point on a slab in our DFT code, with a search for lower electronic states, 2 runs (84 to 87 atoms): 85 to 118 s each on 16 vCPUs (AMD EPYC).", "optB88-vdW single point on a slab in our DFT code, with a search for lower electronic states, 2 runs (84 to 87 atoms): 35 to 824 s each on 16 vCPUs (AMD EPYC, Intel Xeon).", "RPBE single point on a slab in our DFT code, with a search for lower electronic states, 2 runs (84 to 87 atoms): 26 to 687 s each on 16 vCPUs (AMD EPYC, Intel Xeon).", "rev-vdW-DF2 force constants of an adsorbate by finite differences in our DFT code (87 atoms): 359 s on 16 vCPUs (AMD EPYC)."]}